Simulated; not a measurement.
{"formula": "SiS2", "space_group": "P2_1/c", "property": "phonon-limited carrier mobility", "of": {"carriers": "electrons"}, "method": {"name": "An attempt at the iterated Boltzmann equation with all phonons and electron–phonon matrix elements in PBEsol at the structure given, dipoles and quadrupoles included, on bands that our own script fitted to HSE06's, without spin–orbit coupling", "program": "ABINIT 10.8.3, and our DFT code for HSE06's bands", "known_error": "In our tests it found imaginary phonons in several crystals that exist at 300 K, among them halides of silver and thallium, and cubic perovskites."}, "notes": ["The remaining notes are on the crystal's structure and ground state.", "The gap in r²SCAN+rVV10 is typically 20 to 30% too narrow, by our tests."], "caution": "Some of these results are doubtful; see the notes after them.", "structure": {"cell": {"a": 6.191, "b": 7.816, "c": 5.843, "beta": 103.74}, "sites": [["Si", "4e", 0.1223, 0.1352, 0.117], ["S", "4e", 0.2287, 0.6064, 0.5114], ["S", "4e", 0.252, 0.1412, 0.4902]], "relaxed_in": "r²SCAN+rVV10", "starting_structure": "a calculated one from the Materials Project"}, "values": {"drift_mobility_300K_cm2_per_V_s": null}, "ground_state": {"method": "r²SCAN+rVV10", "program": "our DFT code", "energy_above_hull_meV_per_atom": 0, "magnetic_order": "none"}, "notes_on_the_results": {"notes": ["No value is given, since the crystal's softest phonons come out imaginary or near zero between the wavevectors that were calculated, either because it is very soft or unstable, or because there are too few of those. PBEsol, which didn't relax this structure and has no long-range dispersion forces, may also be at fault for those phonons.", "The run's numbers follow all the same, and may be far off. Its mobility at 300 K came out at 100 cm²/(V s) as a mean over directions, with principal values of 69, 81 and 160. The imaginary phonons, which reach about 0.31i meV, are left out of the scattering. Real phonons near zero energy scatter too strongly, since nothing here stiffens them as the atoms' own motion would at 300 K.", "The electrons lie in one valley at Γ. The band's next minimum is 0.19 eV further from the gap, in two valleys near k = (0.3, 0, −0.55) in the cell's reciprocal vectors. The valleys' places and number are PBEsol's.", "Averaged over the electrons at 300 K, their conductivity mass is 0.59 mₑ as a mean over directions and their density-of-states mass 0.60 mₑ. The mobility and that conductivity mass imply that they lose their momentum every 35 fs.", "With PBEsol's gap widened by 1.16 eV to HSE06's, the electronic permittivity is 4.2 and the static one 5.6 as a mean over directions. The difference between their inverses, 0.058, and the polar phonons' energy set how strongly those of long wavelength scatter. The highest phonon has 76 meV. At shorter wavelengths the scattering keeps more of PBEsol's own screening.", "With a third as many wavevectors for the carriers, the mobility is 15% higher, so a finer mesh would probably lower it further.", "The phonon that bends the layers is hard to interpolate, and its speed wasn't corrected, so the scattering by it may be wrong."]}, "run_times": {"this_property": ["ABINIT, PBEsol search for band valleys with its ground state (12 atoms): 8.6 min on 32 vCPUs (AMD EPYC).", "ABINIT, PBEsol DFPT electron–phonon coupling with its ground state and iterative Boltzmann mobilities, completed despite a soft phonon (12 atoms, 18-point q-mesh, k-meshes up to 30×20×36 near the band edge): 72 min on 60 vCPUs (AMD EPYC)."]}}